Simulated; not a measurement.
{"formula": "Ti4Cr2Al3C3", "space_group": "C2/c", "property": "altermagnetism and spin splitting", "method": {"name": "r²SCAN", "program": "dft", "known_error": "Its classing of a given order agreed with a second analysis for all 137 antiferromagnets in our tests, so it is as sure as the calculated order and structure."}, "notes": ["The remaining notes are on the crystal's structure and ground state.", "r²SCAN puts the magnetic metals Cr, Fe and Co too low in energy beside many of their compounds, so one that has been made can seem unstable, most of all where that element is among its competing phases.", "r²SCAN can give a metal moments that are too large, or that the real one lacks, and can choose the wrong order."], "values": {"is_altermagnet": false, "largest_spin_moment_within_a_sphere_μB": 1.29, "best_other_order_less_best_altermagnet_meV_per_magnetic_atom": -80}, "structure": {"cell": {"a": 8.919, "b": 5.179, "c": 13.613, "beta": 102.63}, "sites": [["Ti", "8f", 0.1132, 0.0816, 0.0882], ["Ti", "8f", 0.2203, 0.083, 0.4117], ["Cr", "8f", 0.0569, 0.4172, 0.9199], ["Al", "4e", 0, 0.8879, 0.25], ["Al", "8f", 0.154, 0.4279, 0.2496], ["C", "4c", 0.25, 0.25, 0], ["C", "8f", 0.0816, 0.2543, 0.4997]], "relaxed_in": "r²SCAN", "starting_structure": "a calculated one from the Open Quantum Materials Database"}, "ground_state": {"method": "r²SCAN", "program": "dft", "energy_above_hull_meV_per_atom": 109, "magnetic_order": "antiferromagnetic"}, "notes_on_the_results": {"notes": ["In the calculated order, spins are parallel out to 2.74 Å, and opposed in all of the Cr–Cr pairs at 4.04 Å and in none at 4.52 Å. The real crystal's pattern can be another.", "It isn't an altermagnet, since a translation takes one spin's atoms to the other's, which makes the two spins' bands the same at every k-point. Of the orders that were searched, the best altermagnet lies 80 meV per Cr higher. That compares the best order of each sort on the structure and k-points of the search's rougher runs, and so leaves out what each gains by relaxing."]}}